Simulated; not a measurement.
{"formula": "Cr2RuRh", "space_group": "Pmmn", "property": "magnetic moments under pressure", "method": {"name": "r²SCAN, from cells of slightly less and more volume with the shape and atoms relaxed, at 0 K", "program": "dft", "known_error": "In our tests of r²SCAN on three strongly magnetic metals, the net moment's fall with pressure was within 12% of the measured one in two of them, but three times too small in YFe₂, and in 29 crystals whose d ln m/d ln V was 1 or more, another meta-GGA found no magnetic order in half, and typically differed by a factor of two in the rest."}, "notes": ["r²SCAN can give V, Cr or Mn moments that are too large, or that the real metal lacks, and may then make it far too soft. In one test, on ten metals in which a third or more of the atoms were of those elements and had at least 1 μB, three bulk moduli were 24 to 43% below the measured ones, and the rest within 18%.", "The remaining notes are on the crystal's structure and ground state.", "r²SCAN puts the magnetic metals Cr, Fe and Co too low in energy beside many of their compounds, so one that has been made can seem unstable, most of all where that element is among its competing phases.", "r²SCAN can give a metal moments that are too large, or that the real one lacks, and can choose the wrong order.", "r²SCAN's large moments on Cr made several metals' volumes over 5% too large in our tests."], "caution": "The crystal's structure or ground state is in some doubt; see the notes after the results.", "values": {"log_moment_slope_with_log_volume": 1.52, "hydrostatic_bulk_modulus_GPa": 196}, "structure": {"origin_choice": 2, "cell": {"a": 4.278, "b": 5.498, "c": 4.54}, "sites": [["Cr", "4e", 0.25, 0.501, 0.1805], ["Ru", "2a", 0.25, 0.25, 0.692], ["Rh", "2b", 0.25, 0.75, 0.6845]], "relaxed_in": "r²SCAN", "starting_structure": "a calculated one from the Alexandria database"}, "ground_state": {"method": "r²SCAN", "program": "dft", "energy_above_hull_meV_per_atom": 55, "magnetic_order": "antiferromagnetic"}, "notes_on_the_results": {"notes": ["With 2% less and more volume (steps of 0.02 in ln V), and the shape and atoms relaxed, in the same magnetic order, the pressure changes by +4.11 and −3.73 GPa, which is a bulk modulus of 196 GPa. Each 1% of volume changes a by 0.33%, b by 0.36% and c by 0.30%.", "The integral of the spin density's size, which is 1.53 μB per atom, changes by −3.11% when squeezed and by +2.99% when stretched, so d ln m/d ln V is 1.52.", "The remaining notes are on the crystal's structure and ground state.", "In its magnetic order, a distortion strains the crystal by up to 0.3% and shifts atoms by up to 0.04 Å, which is averaged out in the structure that is given."]}, "run_times": {"this_property": ["r²SCAN relaxation in a fixed cell, 9 runs (16 atoms, 448 k-points, spin-polarised): from 39 s (4 steps) to 2.4 min (5 steps) on 16 vCPUs, summing to 15 min."]}}